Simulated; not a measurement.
{"formula": "Cu3SbSe3", "space_group": "Pnma", "property": "relaxed structure and ground state", "method": {"name": "LDA", "program": "dft", "in_general": "The crystal is relaxed with density functional theory in a plane-wave PAW code, using LDA, the local density approximation, with spin. DFT starts from a learned potential's guess (PET-MAD or PET-OMat) where that lies near the starting structure, and from the starting structure too where the guess goes far. A few collinear magnetic orders are tried wherever a moment survives, and the relaxation keeps the starting symmetry unless such an order lowers it. All this is at 0 K, for perfectly ordered crystals, without zero-point energy, spin–orbit coupling, a Hubbard U or long-range dispersion forces.", "caveats": ["Its PAW files were made for PBE, and in tests two programs' LDA formation energies typically differed by 0.01 eV per atom, and by 0.02 in oxides."]}, "structure": {"cell": {"a": 7.841, "b": 10.396, "c": 6.628}, "sites": [["Cu", "4c", 0.207, 0.25, 0.0435], ["Cu", "8d", 0.1048, 0.0539, 0.2239], ["Sb", "4c", 0.255, 0.25, 0.6161], ["Se", "4c", 0.0045, 0.25, 0.3582], ["Se", "8d", 0.156, 0.0552, 0.8476]], "relaxed_in": "LDA", "starting_structure": "a measured one from the Crystallography Open Database", "before_relaxation": {"space_group": "Pnma", "cell": {"a": 7.986, "b": 10.614, "c": 6.837}, "sites": [["Cu", "4c", 0.1912, 0.25, 0.0691], ["Cu", "8d", 0.0913, 0.0427, 0.2554], ["Sb", "4c", 0.2511, 0.25, 0.6115], ["Se", "4c", 0.006, 0.25, 0.3643], ["Se", "8d", 0.1611, 0.0658, 0.8447]]}}, "values": {"volume_Å3_per_atom": 19.3, "density_g_per_cm3": 6.75, "formation_energy_eV_per_atom": -0.11, "band_gap_eV": 0.38, "least_direct_gap_eV": 0.54, "magnetic_order": "none"}, "measured": ["Measured at an unlisted temperature: a = 7.986 Å, b = 10.614 Å and c = 6.837 Å (Pfitzner, Zeitschrift für anorganische und allgemeine Chemie 621, 685, 1995; COD 1536567). The relaxed volume is 6.8% smaller. In the measured cell, the relaxed fractional coordinates put every atom within 0.27 Å of its measured place. One Sb atom's nearest Cu in the measured crystal lies at 3.16 Å, and in the relaxed one those two lie 2.86 Å apart. One Cu atom's 2 nearest Cu in the measured crystal lie at a mean of 2.66 Å, and in the relaxed one the same atoms lie at a mean of 2.50 Å. Either the calculation or the measurement may be at fault, since published coordinates are often much less sure than the cell."], "notes_on_the_results": {"notes": ["Relaxed Cu₃SbSe₃: space group Pnma, 28 atoms in the primitive cell, 19.30 Å³ per atom, 6.75 g/cm³", "Neighbours: Cu1 has 4 Se (1 at 2.42, 2 at 2.44 and 1 at 2.62 Å), 2 Cu at 2.50 Å and 1 Sb at 2.86 Å [CuSe₄ tetrahedron]. Cu2 has 4 Se at 2.34 to 2.53 Å and 1 Cu at 2.50 Å [CuSe₄, with angles of 87 to 124°]. Sb has 3 Se (1 at 2.60 and 2 at 2.66 Å) and 1 Cu at 2.86 Å [SbSe₃, with angles of 99°]. Se1 has 4 Cu (2 at 2.36, 1 at 2.42 and 1 at 2.62 Å) and 1 Sb at 2.60 Å. Se2 has 4 Cu at 2.34 to 2.53 Å and 1 Sb at 2.66 Å.", "DFT ends in this structure both from the starting structure and from a learned potential's guess.", "Formation energy: −0.110 eV per atom, from fcc Cu (space group Fm-3m), rhombohedral Sb (space group R-3m) and trigonal Se (space group P3_121).", "Magnetism: no moments survive from a start with parallel spins.", "Band gap (LDA): 0.38 eV, indirect, from Γ to a point near k = (0, 0.25, 0.29). The least direct gap is 0.54 eV, at a point near k = (0.17, 0, 0). Here k is in the reciprocal axes of the conventional cell."]}, "run_times": {"this_calculation": ["The learned potential PET-MAD, first guess at the structure, which DFT may not use (28 atoms): 16 s on 4 vCPUs (AMD EPYC).", "LDA single point, 5 runs (28 atoms): from 33 s (72 k-points) to 53 s (96 k-points) on 4 vCPUs (AMD EPYC), summing to 3.6 min.", "LDA relaxation, 2 runs (28 atoms, 8 steps): 21 s (24 k-points) and 23 s (36 k-points) on 16 vCPUs (AMD EPYC).", "LDA single point with band energies, 2 runs (28 atoms, 54 k-points): 17 s (bands at 32 k-points) and 26 s (bands at 69 k-points) on 16 vCPUs (AMD EPYC).", "LDA single point with band energies, 4 runs (28 atoms, 54 k-points, bands at 7 k-points): 28 to 31 s each on 4 vCPUs (AMD EPYC), summing to 2.0 min.", "Together these used 47 vCPU-minutes."]}}